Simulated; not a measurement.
{"conductor": "ScAl (CsCl type)", "fault": "a fault with a vector of about [0.57 -0.57 0.57], which began as the antiphase boundary on (1 2 1), with the vector 1/2[1 -1 1]", "series": ["Planar faults in ScAl (CsCl type)", "The antiphase boundary on (1 2 1), with the vector 1/2[1 -1 1], in CsCl type conductors"], "method_of_the_energies": "Plane-wave PAW DFT in our DFT code, at 0 K, without vibrations or spin–orbit coupling. The periodic cell has 52 atoms, and two faults about 18 Å apart, which an inversion makes alike. r²SCAN relaxed its atoms (to 0.015 eV/Å, on a coarser mesh, and without the program's test for saddles) and its third vector. The energies are single points on a mesh of 440 k-points in the whole zone, in 2 layers along the normal, with a Gaussian smearing of 0.15 eV extrapolated to none, and with the search for lower electronic states on. Those in PBEsol and RPBE are on r²SCAN's structures, scaled evenly to each method's own bulk volume. The plane waves fade out smoothly around 450 eV in r²SCAN, 450 eV in PBEsol and 450 eV in RPBE. The fault's energy is the excess over the perfect crystal, on the same k-points in the plane, so that much of their error cancels.", "method_of_the_resistance": "Landauer transmission at zero bias between two semi-infinite perfect crystals, from plane-wave PAW DFT in our DFT code, in r²SCAN, PBEsol and LAK (the meta-GGA of Lebeda, Aschebrock and Kümmel), all on one structure. The junction's potential comes from a slab of 72 atoms, with about 15 Å or more of each crystal, k-points that span 38 Å or more, a Gaussian smearing of 0.1 eV and no search for lower electronic states. The program then solved that slab again with Fermi–Dirac occupations at 300 K, on k-points that it chose for an error of 2% in the resistance (336 inequivalent ones in r²SCAN, where the table of runs counts the first run's). Each crystal's potential comes from a bulk run of its own. The plane waves fade out smoothly around 330 eV in r²SCAN, 300 eV in PBEsol and 570 eV in LAK. The conductance per area, G, is averaged over the electrons' energies at 300 K, with the atoms at rest, and is summed over 1,010 inequivalent k-points in r²SCAN, which the program refined. With G₁ and G₂ the perfect crystals' ballistic conductances, the specific resistance is 1/G − (1/G₁ + 1/G₂)/2, a formula that takes the arriving electrons' directions to be randomised. 1 fΩ m² is 10⁻¹⁵ Ω m². The junction is one fault of the periodic cell, cut midway to the next on each side, and not relaxed again.", "structure_found_by": "The crystal above a plane was moved by the vector. r²SCAN relaxed that from a shaken start, in its smallest repeat. So it's the sharp fault, with no search for a wider or rebuilt one.", "tests": "For four faults in Cu, Ru and NiAl, a cell about 1.5 times as long, on finer meshes, changed the energy by under 1% and the resistance by under 3%. On 15 ordered grain boundaries in 11 conductors, 25 Å of each crystal in the slab changed the resistance by at most 0.5%. As a second code, SIESTA with TBtrans repeated 21 of our smaller general boundaries and faults in PBEsol, on the same structures and by the same formula. Of those, 9 had guests, and all were drawn at random. Our DFT code's whole resistance differed from SIESTA's by a median 0.9%, and by at most 19%.", "lab_check": "We found no usable measurement of the resistance of a boundary or fault in such a compound. On elemental metals' clean boundaries this method missed its lab check, as in earlier studies, since real polycrystals resisted up to several times as much. These energies haven't been compared with measurements.", "geometry": {"r²SCAN_lattice_constants_A": [3.37, 3.37, 3.37], "further_slide_as_it_relaxed_A": 0.4}, "doubts": ["Some of these results are doubtful; see the notes after them."], "energy_J_m2": {"r²SCAN": 0.472, "PBEsol": 0.486, "RPBE": 0.398}, "resistance": {"r²SCAN": {"specific_resistance_fOhm_m2": 3.83, "conductance_per_fOhm_m2": 0.1548, "perfect_crystal's_ballistic_conductance_per_fOhm_m2": 0.381, "percent_of_channels_reflected": 59.4, "program's_estimate_of_the_k_sum's_error_in_the_conductance_percent": 1.3}, "PBEsol": {"specific_resistance_fOhm_m2": 3.85, "conductance_per_fOhm_m2": 0.1543, "perfect_crystal's_ballistic_conductance_per_fOhm_m2": 0.38, "percent_of_channels_reflected": 59.4, "program's_estimate_of_the_k_sum's_error_in_the_conductance_percent": 1.3}, "LAK": {"specific_resistance_fOhm_m2": 4.09, "conductance_per_fOhm_m2": 0.1475, "perfect_crystal's_ballistic_conductance_per_fOhm_m2": 0.372, "percent_of_channels_reflected": 60.4, "program's_estimate_of_the_k_sum's_error_in_the_conductance_percent": 1.4}}, "its_range_across_methods_as_percent_of_their_mean": 6.6, "resistivity_that_one_such_fault_across_a_line_every_10_nm_would_add_uOhm_cm": {"r²SCAN": 38.3, "PBEsol": 38.5, "LAK": 40.9}, "copper_by_the_same_methods": {"of": "the mean of six asymmetric high-angle grain boundaries", "specific_resistance_fOhm_m2": {"r²SCAN": 0.185, "PBEsol": 0.184, "LAK": 0.19}, "this_one's_over_that": {"r²SCAN": 21, "PBEsol": 21, "LAK": 22}}, "the_fault": {"about": "In r²SCAN, against the perfect crystal with as many atoms. An atom is disturbed if its dozen or so nearest neighbours lie, as a root mean square, over 0.29 Å from their places on either side, where one of the wrong element counts as missing.", "repeat's_area_A2": 27.8, "excess_volume_A3_per_A2": 0.32, "disturbed_atoms_per_nm2": 28.8, "thickness_of_their_layer_A": 4.5, "change_in_pairs_within_3.14_A_per_nm2": {"Al–Al": 14.4, "Al–Sc": -14.4, "Sc–Sc": 7.2}, "shortest_distances_A": {"Al–Al": {"here": 2.82, "in_the_bulk": 3.37}, "Al–Sc": {"here": 2.83, "in_the_bulk": 2.92}, "Sc–Sc": {"here": 3.13, "in_the_bulk": 3.37}}, "roomiest_hole's_distance_to_its_atoms_A": {"here": 2.03, "in_the_bulk": 1.88}}, "structure": {"repeat_in_the_plane_A": [[4.7664, 0.0, 0.0], [0.0, 5.8376, 0.0]], "lower_crystal": {"fills_the_heights_below_A": -0.688, "vectors_A": [[-4.7664, 0.0, 0.0], [0.0, -5.8376, 0.0], [2.3832, 1.9459, 1.3759]], "atoms_A": [["Sc", 0.0, 0.0, 0.0], ["Al", 0.0, -0.973, -2.752]]}, "atoms_between_A": [["Sc", 0.0, 0.0, 0.0], ["Al", 0.0, 2.919, 0.0], ["Al", 2.383, 4.86, 1.359], ["Sc", 2.383, 1.942, 1.373], ["Sc", 0.0, 3.91, 2.755], ["Al", 0.0, 1.002, 2.773], ["Sc", 2.383, 5.788, 4.102], ["Al", 2.383, 2.877, 4.128], ["Sc", 0.0, 1.991, 5.533], ["Al", 0.0, 4.901, 5.597], ["Al", 2.383, 0.808, 6.861], ["Sc", 2.383, 3.717, 6.966], ["Sc", -0.001, 0.341, 8.309], ["Al", 0.0, 3.279, 8.713], ["Al", 2.383, 1.981, 9.495], ["Sc", 2.383, 4.918, 9.899], ["Sc", 0.0, 1.542, 11.242], ["Al", 0.0, 4.451, 11.347], ["Al", 2.383, 0.358, 12.611], ["Sc", 2.383, 3.268, 12.675], ["Al", 0.0, 2.382, 14.081], ["Sc", 0.0, 5.309, 14.106], ["Al", 2.383, 4.258, 15.435], ["Sc", 2.383, 1.35, 15.453], ["Sc", 0.0, 3.319, 16.835], ["Al", 0.0, 0.4, 16.849], ["Sc", 2.383, 5.261, 18.208], ["Al", 2.383, 2.342, 18.208]], "upper_crystal": {"fills_the_heights_above_A": 18.896, "vectors_A": [[-4.7664, 0.0, 0.0], [0.0, -5.8376, 0.0], [2.3832, 1.9459, 1.3759]], "atoms_A": [["Sc", 2.383, -0.577, 18.208], ["Al", 2.383, -1.55, 15.456]]}}, "notes_on_the_results": {"doubts": ["Its two sides slid by a further 0.4 Å, so its vector is now about [0.57 -0.57 0.57] in the conventional cell's three vectors, and its values aren't those of the ideal antiphase boundary."]}, "run_times": ["r²SCAN relaxation of the bulk, in our DFT code (2 atoms): 14 s on one H100.", "r²SCAN relaxation of the faulted cell, in our DFT code (52 atoms): 143 s on 16 vCPUs (Intel Xeon).", "r²SCAN single points of the grains' perfect crystals, in our DFT code, 2 runs (2 atoms): 14 to 69 s each on 16 vCPUs (AMD EPYC, Intel Xeon 6975P-C).", "r²SCAN single point of the bicrystal, in our DFT code (52 atoms): 1,115 s on 32 vCPUs (AMD EPYC).", "PBEsol relaxation of the bulk, in our DFT code (2 atoms): 8 s on 16 vCPUs (AMD EPYC 9755).", "PBEsol single point of the bicrystal, in our DFT code (52 atoms): 183 s on 32 vCPUs (AMD EPYC).", "PBEsol single points of the grains' perfect crystals, in our DFT code (2 atoms): 44 s on 16 vCPUs (AMD EPYC).", "RPBE relaxation of the bulk, in our DFT code (2 atoms): 6 s on 16 vCPUs (AMD EPYC).", "RPBE single point of the bicrystal, in our DFT code (52 atoms): 347 s on 32 vCPUs (Intel Xeon).", "RPBE single points of the grains' perfect crystals, in our DFT code (2 atoms): 55 s on 16 vCPUs (AMD EPYC).", "r²SCAN transmission in our DFT code (72 atoms): 1,261 s on 32 vCPUs (Intel Xeon).", "PBEsol transmission in our DFT code (72 atoms): 2,549 s on 32 vCPUs (Intel Xeon).", "LAK transmission in our DFT code (72 atoms): 9,410 s on 32 vCPUs (AMD EPYC)."]}